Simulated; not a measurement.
{"material": "Imma BaAg₂(011) on Fm-3m PtIn₂(110)", "family": "joints between two conductors", "design": {"substrate": "PtIn2", "film": "BaAg2", "fit": 1}, "method": "One abrupt interface between two stoichiometric slabs in vacuum, at 0 K, with the film strained to the substrate. Indices are on the axes of each space group's standard setting. Each crystal was relaxed beforehand in r²SCAN+rVV10 in VASP. The learned potential PET-MAD ranked its faces and endings, and with D3 chose the arrangement, and but for magnetic metals and some other magnets set the film's thinning and inner displacements and each slab's far face, which DFT holds as they are. r²SCAN+rVV10 in our DFT code (PAW, 480 eV, dipole correction) relaxed up to 6 Å on each side of the interface, and the same atoms of each slab alone, for up to three pairs of endings. The values are those of the pair with the highest work of separation less the cost of its two cuts, which is the potential's less what the bare slabs gain in DFT.", "check_against_measurements": {"summary": "The works were compared with published values for 30 pairs. The 6 pairs of solid elements, whose values rest on estimated surface energies, were 0.27 J/m² off (root mean square), but the 24 of a metal on a carbide, nitride or boride, mostly measured as liquid drops and then raised by 28% (the median by which the solid metals' calculated surface energies exceed their liquids' measured surface tensions), were 1.3 J/m² too high on average, and their differences hardly beat predicting none (1.15 against 1.26 J/m²). The work functions of 41 faces, nearly all of elements, were 0.31 eV off, and 0.11 eV too low on average. Works between other compounds, and the distance, are unchecked. About a fifth of the library was added after this comparison: most of its magnets, ordered alloys and semimetals, every crystal of over 24 atoms, and those with Pr, Nd or a noble gas.", "properties": {"work of separation": {"bar": "missed, with an error in a change of 1.18 J/m², against a bar of 0.45 and 1.44 for predicting no change", "least_change_taken_as_resolved": "1.45 J/m²"}, "contact potential": {"bar": "missed, with an error in a change of 0.41 eV, against a bar of 0.30 and 0.82 for predicting no change", "least_change_taken_as_resolved": "0.45 eV"}}}, "warnings": ["Nothing tests how far the two crystals would react in time, or whether this interface could be grown. Other faces, endings or oxygen contents can give very different values."], "substrate": {"formula": "PtIn2", "space_group": "Fm-3m", "lattice_lengths_A": [6.387, 6.387, 6.387], "face": "(110)", "cells_in_the_ending": 1, "outer_planes_before_relaxing": "PtIn₂, PtIn₂ at 2.3 Å", "on_the_relaxed_bare_face": "each element's outermost atom lies at a depth of 0.0 Å for In and 0.2 Å for Pt", "bare_work_function_eV": 4.5}, "film": {"formula": "BaAg2", "space_group": "Imma", "lattice_lengths_A": [4.95, 7.989, 8.359], "face": "(011)", "cells_in_the_ending": 1, "outer_planes_before_relaxing": "BaAg, Ag at 1.1 Å, Ag at 2.3 Å", "on_the_relaxed_bare_face": "each element's outermost atom lies at a depth of 0.0 Å for Ba and 0.4 Å for Ag", "note": "The lattice lengths are the unstrained crystal's, and the bare levels the strained film's.", "bare_work_function_eV": 2.31}, "fit": "3 cells of BaAg₂(011) on 3 of PtIn₂(110), with [11-1] along [001], in 86.5 Å² and 90 atoms; the film is strained by +2.4% and −1.6% in the plane and −0.4% along its normal", "values": {"work_of_separation_J_per_m2": 1.43, "shortest_distance_across_A": 2.84, "contact_potential_eV": -2.18}, "standard_errors": {}, "definitions": {"work_of_separation_J_per_m2": "The energy to part the interface into two relaxed slabs, with the film still strained.", "shortest_distance_across_A": "The shortest distance between an atom of the substrate and one of the film.", "contact_potential_eV": "The film's work function less the substrate's, on the bare faces that join."}, "search": ["the learned potential PET-MAD, with D3's dispersion, relaxed 32 placings, and has a work of separation of 1.47 J/m² for this one", "PtIn₂ ends, before relaxing and in one cell of its face, in PtIn₂, PtIn₂ at 2.3 Å", "BaAg₂ ends, before relaxing and in one cell of its face, in BaAg, Ag at 1.1 Å, Ag at 2.3 Å"], "other_endings": [], "bonding": "shortest distance across 2.84 Å (Ag–Pt, the film's atom first); contacts within 1.17 times their covalent radii and 0.7 Å of both atoms' shortest: Ag–Pt 3.5 per nm² at 2.84–3.02 Å, Ag–In 6.9 per nm² at 2.84–3.34 Å, Ba–Pt 3.5 per nm² at 2.95–3.45 Å, Ba–In 4.6 per nm² at 3.40–3.50 Å", "structure": {"cell_A": [[0.0, 6.387, 0.0], [-13.548, 0.0, 0.0], [0.0, 0.0, 35.84]], "symbols": "Pt In In Pt In In Pt In In Pt In In Pt In In Pt In In Pt In In Pt In In Pt In In Pt In In Pt In In Pt In In Pt In In Pt In In Pt In In Pt In In Pt In In Pt In In Ba Ag Ag Ag Ag Ba Ba Ag Ag Ag Ag Ba Ba Ag Ag Ag Ag Ba Ba Ag Ag Ag Ag Ba Ba Ag Ag Ag Ag Ba Ba Ag Ag Ag Ag Ba", "substrate_atoms": 54, "positions_from_the_learned_potential_A": [[-6.78, 3.19, 6.65], [-9.03, 4.73, 6.53], [-9.03, 1.64, 6.53], [-9.03, 6.38, 8.77], [-6.78, 1.58, 8.82], [-6.77, 4.8, 8.81], [-6.77, 3.19, 11.05], [-9.03, 4.79, 11.05], [-9.03, 1.6, 11.05], [-9.05, 0.0, 13.33], [-6.83, 1.6, 13.3], [-6.81, 4.8, 13.28], [-6.84, 3.21, 15.55], [-9.02, 4.84, 15.63], [-9.05, 1.56, 15.68], [-8.97, 0.04, 17.98], [-6.64, 1.63, 17.81], [-6.68, 4.82, 17.84], [-2.26, 3.19, 6.65], [-4.52, 4.73, 6.53], [-4.52, 1.64, 6.53], [-4.52, 6.38, 8.77], [-2.26, 1.58, 8.82], [-2.26, 4.8, 8.81], [-2.26, 3.19, 11.05], [-4.52, 4.79, 11.05], [-4.52, 1.6, 11.05], [-4.53, 0.01, 13.25], [-2.23, 1.58, 13.26], [-2.23, 4.81, 13.26], [-2.21, 3.2, 15.48], [-4.53, 4.73, 15.39], [-4.52, 1.71, 15.36], [-4.48, 0.05, 17.43], [-2.33, 1.74, 17.82], [-2.37, 4.81, 17.72], [-11.29, 3.19, 6.65], [-0.0, 4.73, 6.53], [-0.0, 1.64, 6.53], [-0.0, 6.38, 8.77], [-11.29, 1.58, 8.82], [-11.29, 4.8, 8.81], [-11.29, 3.19, 11.05], [-13.55, 4.79, 11.05], [-13.55, 1.6, 11.05], [-13.52, 6.38, 13.3], [-11.27, 1.61, 13.32], [-11.28, 4.77, 13.33], [-11.27, 3.17, 15.59], [-13.53, 4.82, 15.59], [-13.53, 1.6, 15.55], [-0.11, 0.03, 17.85], [-11.44, 1.6, 17.98], [-11.25, 4.87, 17.72], [-11.86, 1.62, 29.31], [-10.51, 4.84, 28.88], [-13.22, 4.92, 28.25], [-0.64, 2.57, 26.96], [-12.36, 0.55, 25.99], [-11.03, 3.72, 25.86], [-0.74, 2.48, 23.58], [-12.87, 5.73, 23.38], [-11.07, 3.72, 22.44], [-12.09, 1.31, 21.26], [-1.14, 1.07, 20.32], [-13.51, 4.2, 20.18], [-2.83, 3.75, 29.31], [-1.48, 0.58, 28.88], [-4.19, 0.66, 28.25], [-5.16, 4.7, 26.96], [-3.33, 2.68, 25.99], [-2.0, 5.85, 25.86], [-5.3, 4.59, 23.44], [-3.91, 1.4, 23.46], [-2.01, 5.68, 22.5], [-3.05, 3.23, 21.06], [-5.74, 3.35, 20.14], [-4.34, 0.12, 20.37], [-7.34, 5.88, 29.31], [-6.0, 2.71, 28.88], [-8.71, 2.79, 28.25], [-9.68, 0.44, 26.96], [-7.85, 4.81, 25.99], [-6.52, 1.59, 25.86], [-9.65, 0.32, 23.48], [-8.44, 3.47, 23.52], [-6.6, 1.56, 22.35], [-7.59, 5.89, 20.55], [-10.4, 5.76, 20.31], [-8.98, 2.78, 20.06]], "relaxed_positions_A": [[-6.78, 3.19, 6.65], [-9.03, 4.73, 6.53], [-9.03, 1.64, 6.53], [-9.03, 6.38, 8.77], [-6.78, 1.58, 8.82], [-6.77, 4.8, 8.81], [-6.77, 3.19, 11.05], [-9.03, 4.79, 11.05], [-9.03, 1.6, 11.05], [-9.04, 0.01, 13.34], [-6.82, 1.6, 13.31], [-6.8, 4.81, 13.28], [-6.83, 3.22, 15.56], [-9.02, 4.83, 15.62], [-9.05, 1.58, 15.67], [-8.97, 0.06, 17.96], [-6.63, 1.64, 17.82], [-6.68, 4.84, 17.86], [-2.26, 3.19, 6.65], [-4.52, 4.73, 6.53], [-4.52, 1.64, 6.53], [-4.52, 6.38, 8.77], [-2.26, 1.58, 8.82], [-2.26, 4.8, 8.81], [-2.26, 3.19, 11.05], [-4.52, 4.79, 11.05], [-4.52, 1.6, 11.05], [-4.53, 0.01, 13.26], [-2.23, 1.58, 13.27], [-2.24, 4.82, 13.27], [-2.21, 3.21, 15.49], [-4.53, 4.73, 15.41], [-4.52, 1.71, 15.38], [-4.48, 0.06, 17.46], [-2.31, 1.72, 17.83], [-2.37, 4.8, 17.75], [-11.29, 3.19, 6.65], [-0.0, 4.73, 6.53], [-0.0, 1.64, 6.53], [-0.0, 6.38, 8.77], [-11.29, 1.58, 8.82], [-11.29, 4.8, 8.81], [-11.29, 3.19, 11.05], [-13.55, 4.79, 11.05], [-13.55, 1.6, 11.05], [-13.53, 6.39, 13.31], [-11.28, 1.6, 13.33], [-11.28, 4.79, 13.32], [-11.28, 3.19, 15.59], [-13.54, 4.81, 15.58], [-13.53, 1.61, 15.56], [-0.11, 0.01, 17.82], [-11.45, 1.61, 18.0], [-11.24, 4.89, 17.72], [-11.89, 1.57, 29.33], [-10.54, 4.78, 28.9], [-13.25, 4.86, 28.28], [-0.68, 2.51, 26.99], [-12.39, 0.5, 26.01], [-11.06, 3.67, 25.89], [-0.75, 2.45, 23.58], [-12.87, 5.72, 23.39], [-11.08, 3.71, 22.46], [-12.07, 1.29, 21.26], [-1.13, 1.07, 20.33], [-13.48, 4.2, 20.19], [-2.86, 3.7, 29.33], [-1.51, 0.53, 28.9], [-4.22, 0.6, 28.28], [-5.19, 4.64, 26.99], [-3.36, 2.63, 26.01], [-2.03, 5.8, 25.89], [-5.31, 4.56, 23.46], [-3.92, 1.4, 23.48], [-2.01, 5.69, 22.51], [-3.06, 3.24, 21.08], [-5.74, 3.36, 20.14], [-4.33, 0.14, 20.4], [-7.38, 5.83, 29.33], [-6.03, 2.66, 28.9], [-8.74, 2.73, 28.28], [-9.71, 0.38, 26.99], [-7.88, 4.76, 26.01], [-6.55, 1.54, 25.89], [-9.65, 0.29, 23.5], [-8.45, 3.45, 23.53], [-6.61, 1.57, 22.35], [-7.58, 5.87, 20.58], [-10.38, 5.75, 20.32], [-8.98, 2.78, 20.09]], "largest_force_eV_per_A": 0.023}, "run_times": ["structure search with the learned potential PET-MAD and D3 (90 atoms): 88 s on 16 vCPUs (Intel Xeon).", "r²SCAN+rVV10 relaxation of a slab in our DFT code, 2 runs (54 to 90 atoms): 75 to 161 s each on 16 vCPUs (AMD EPYC).", "r²SCAN+rVV10 single point of a slab in our DFT code, 2 runs (54 to 90 atoms): 113 to 351 s each on 16 vCPUs (AMD EPYC).", "r²SCAN+rVV10 relaxation of a slab in our DFT code (36 atoms): 63 s on 16 vCPUs (AMD EPYC).", "r²SCAN+rVV10 single point of a slab in our DFT code (36 atoms): 152 s on 16 vCPUs (AMD EPYC)."]}